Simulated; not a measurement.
{"formula": "CaYAg2", "space_group": "P4/mmm", "property": "electric field gradients and quadrupole couplings", "method": {"name": "r²SCAN", "program": "dft", "known_error": "In our tests on 74 crystals, 83 quadrupole couplings of various elements lay typically 10% from the measured ones, and within 25% four times in five, though small ones can be far off."}, "notes": ["The gradients are for atoms at rest. Vzz is the tensor's principal value of largest size. A coupling is the size of eQVzz/h, for the isotope's tabulated quadrupole moment Q (Stone, IAEA, INDC(NDS)-0833, 2021)."], "caution": "Some of these results are doubtful; see the notes after them.", "values": {"sites": {"Ca": {"Vzz_1e21_V_per_m2": 0.92, "asymmetry": 0.0, "Vzz_axis": "along c", "isotope": "43Ca", "quadrupole_coupling_size_MHz": 0.911, "highest_NQR_line_MHz": 0.195}, "Y": {"Vzz_1e21_V_per_m2": -1.55, "asymmetry": 0.0}, "Ag": {"Vzz_1e21_V_per_m2": -3.42, "asymmetry": 0.64}}}, "structure": {"cell": {"a": 5.194, "c": 3.579}, "sites": [["Ca", "1a", 0, 0, 0], ["Y", "1c", 0.5, 0.5, 0], ["Ag", "2e", 0, 0.5, 0.5]], "relaxed_in": "r²SCAN", "starting_structure": "a calculated one from the Alexandria database"}, "ground_state": {"method": "r²SCAN", "program": "dft", "energy_above_hull_meV_per_atom": 22, "magnetic_order": "none"}, "notes_on_the_results": {"notes": ["At Y and Ag, a coarser mesh of k-points may change the gradient by up to a quarter, or by 0.04 × 10²¹ V/m² where it is small.", "The remaining notes are on the crystal's structure and ground state.", "Another structure of this formula, one from Alexandria in space group P4/mmm too but with its atoms arranged differently, lies 9 meV per atom below the crystal."]}, "run_times": {"this_property": ["r²SCAN single point with electric field gradients (4 atoms, 9,900 k-points): 27 s on 16 vCPUs (Intel Xeon).", "r²SCAN single point with electric field gradients (4 atoms, 3,872 k-points): 48 s on 4 vCPUs (Intel Xeon).", "Together these used 10 vCPU-minutes."]}}